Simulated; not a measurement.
{"formula": "AgHg6F12", "space_group": "R-3", "property": "Bader charges", "method": {"name": "r²SCAN, with Bader's analysis of the density", "program": "our DFT code", "known_error": "In our tests on over 100 crystals, our DFT code's and VASP's mean charges of an element differed by 0.01 e in the median, and by about 0.3 e at most, in perchlorates, where our DFT code's match a calculation with all the electrons."}, "notes": ["A Bader charge is not an oxidation state: in a salt it's usually smaller, and in an alloy it also counts how the atoms share the space.", "Our own script averages the atoms' charges, and gives any maximum of the density on a bond between two like atoms of a non-metal or metalloid to those atoms.", "Electrons between the atoms, as in an electride, count as an atom's unless the density has a maximum there.", "The values leave out spin–orbit coupling."], "structure": {"cell": {"a": 10.554, "c": 9.379}, "sites": [["Ag", "3a", 0, 0, 0], ["Hg", "18f", 0.0504, 0.2574, 0.653], ["F", "18f", 0.0391, 0.2169, 0.3949], ["F", "18f", 0.0405, 0.225, 0.8948]], "relaxed_in": "r²SCAN", "starting_structure": "a calculated one from the Alexandria database"}, "values": {"mean_charges_e": {"Ag": 0.8, "Hg": 1.26, "F": -0.7}, "mean_basin_volumes_Å3": {"Ag": 21.0, "Hg": 19.4, "F": 13.7}}, "ground_state": {"method": "r²SCAN", "program": "our DFT code", "energy_above_hull_meV_per_atom": 49, "magnetic_order": "none"}, "run_times": {"this_property": ["Our DFT code, r²SCAN single point with Bader charges (19 atoms, 325 k-points): 17 s on 16 vCPUs (Intel Xeon)."]}}